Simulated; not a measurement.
{"formula": "LiPrGe2", "space_group": "Pnma", "property": "optical response and colour of a metal", "method": {"name": "r²SCAN", "program": "our DFT code", "known_error": "In our tests on 21 metals, its reflectance near 633 nm missed the measured one by 4 percentage points in the median, but by 19 to 28 in copper, TiN and AuAl₂, and in an earlier test by 38 in VN."}, "notes": ["The spectrum is that of independent particles, without local fields or spin–orbit coupling. The free electrons' damping isn't calculated, but taken as 0.1 eV. The transitions between bands are smeared by 0.1 eV, and their lifetimes, which would smooth peaks and dips, are left out.", "A reflectance is a flat surface's at normal incidence, and the colour is that of its mirror reflection in daylight. They and ε are means over polarisations. The film is free-standing and has that mean ε, and the sunlight is AM1.5G. The sphere is far smaller than the wavelength, and a value for a range is a mean over photon energy. The dip is the lowest clear local minimum from 390 to 750 nm, and its place is only rough.", "The 4f electrons of Pr are held in the core, so every transition from or to them is missing.", "The lowest plasmon is taken as the first energy at which ε₁ rises through zero with an ε₂ under 2, or under 5 if that zero is sharp. The strongest peak of energy loss can lie far higher. Over 8 eV ε₁ often grazes zero, so the plasmon can be many eV wide, and another zero could have counted. Its energy hasn't been tested against measurement.", "The remaining notes are on the crystal's structure and ground state.", "Pr is calculated as trivalent, with its 4f electrons held in the core, so their moment and levels are left out. Its PAW file is pslibrary's, regenerated with an added f projector that was set by agreement with VASP."], "caution": "The crystal's structure or ground state is in some doubt; see the notes after the results.", "values": {"unscreened_plasma_energy_of_free_electrons_eV": 2.48, "least_unscreened_plasma_energy_over_polarisations_eV": 1.85, "polarisation_of_plasmon_and_onset": "along b", "lowest_plasmon_eV": 14.63, "interband_onset_eV": null, "reflectance_percent": {"450 nm": 46, "550 nm": 45, "633 nm": 45, "650 nm": 45}, "permittivity_at_633_nm": {"ε1": 9.7, "ε2": 16}, "dip_in_reflectance": {"wavelength_nm": 500, "reflectance_percent": 44}, "interband_ε2": {"0.5 eV": 18, "0.75 eV": 20, "1 eV": 21, "1.25 eV": 17, "1.5 eV": 18, "2 eV": 17, "3 eV": 18, "5 eV": 10}, "colour_CIELAB": {"L*": 73, "a*": 1, "b*": -1, "C*": 1}, "sunlight_absorbed_by_an_opaque_piece_percent": 53, "daylight_through_a_10_nm_film_percent": 27, "width_of_hyperbolic_range_eV": 0.0, "absorption_of_a_small_sphere_in_water_um2_per_um3": {"400 to 700 nm": 11, "700 to 1350 nm": 4.9}, "mean_interband_ε2_from_800_to_2500_nm": 19}, "structure": {"cell": {"a": 7.866, "b": 3.965, "c": 10.774}, "sites": [["Li", "4c", 0.0081, 0.25, 0.1107], ["Pr", "4c", 0.3611, 0.25, 0.8651], ["Ge", "4c", 0.2795, 0.25, 0.5687], ["Ge", "4c", 0.342, 0.25, 0.1822]], "relaxed_in": "r²SCAN", "starting_structure": "a measured one from the Crystallography Open Database"}, "ground_state": {"method": "r²SCAN", "program": "our DFT code", "energy_above_hull_meV_per_atom": 0, "magnetic_order_without_4f_moments": "none"}, "notes_on_the_results": {"notes": ["The free electrons' plasma energy is 2.48 eV (2.1 along a, 3.3 along b and 1.9 along c). The plasmon is given for light polarised along b, where the crystal conducts best. That polarisation's ε₁ first rises through zero at 0.55 eV, but with an ε₂ of 25 that is too damped to count as a plasmon. The lowest zero that is sharp, or has little loss, is the plasmon at 14.63 eV.", "Up to 8 eV, the mean ε₂ of the transitions between bands has local peaks of 20 at 0.9 eV and 18 at 3.2 eV. For light polarised along b, the ε₂ of the transitions between bands is already over 1 at 0.3 eV, the lowest energy that is looked at, so no onset is given. A clear window, in which it stays under 1 just above the plasmon, is looked for only where the plasmon lies under 5 eV.", "At 633 nm, depending on the polarisation, it reflects 45% along a, 48% along b and 42% along c, a contrast of 5 points by the unrounded values.", "The absorption of a small sphere of it in water has no strong, clear peak between 0.5 and 5 eV, but rises to 52 μm² per μm³ by 5 eV. The sphere's plasmon needs ε₁ near −3.5 and a small ε₂.", "From 3.43 eV to 4.37 eV, ε₁ is negative for one polarisation and positive for another, and that is the widest of several such stretches. But to count as hyperbolic it has to be larger in size than ε₂ in both, and no such range is 0.05 eV wide. Within that stretch it comes nearest at 3.58 eV, where ε is 0.51 + 11i along a, −5.5 + 24i along b and 3.1 + 14i along c.", "The remaining notes are on the crystal's structure and ground state.", "Learned potentials relaxed some other structures of this formula and put them higher, and DFT didn't calculate them, so one may still be lower."]}, "run_times": {"this_property": ["Our DFT code, r²SCAN single point with independent-particle optics (16 atoms, 192 k-points, 116 empty bands): 16 min on 16 vCPUs (AMD EPYC)."]}}